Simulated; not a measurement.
{"formula": "Ir3InB", "space_group": "Pm-3m", "property": "relaxed structure and formation energy", "method": {"name": "r²SCAN", "program": "our DFT code", "known_error": "On alloys and other crystals with few anions or none in our tests, it missed measured formation enthalpies by 0.05 eV per atom and volumes by 1.5% on average. Its competing phases and elements may have used any of our builds. Put on one zero, their energies agreed within 0.13 meV per atom in nine of ten, but about one magnetic run in fifty ended in another state."}, "notes": ["A learned potential took the relaxation's first steps, and DFT finished it. No distortion of lower symmetry was looked for, except any that an order of spins or orbitals brings, so the crystal may be unstable against one.", "The values with spin–orbit coupling rest on a further run, with no atom moved. All the others leave it out. In our tests on six compounds, our DFT code and VASP differed by 0.01 eV per atom on average in the coupling's effect on the formation energy.", "The hull is built from a list of measured and predicted phases of these elements, in the same method. Most of those were relaxed by a learned potential and then loosely by DFT, which in a few left the potential's cell as it was.", "In our tests the cohesive energies of 22 transition metals missed by 0.4 eV per atom on average, and a compound carries its elements' errors in proportion.", "The states at the Fermi level are averaged over about 0.1 eV.", "Our list of phases has no other structure of this formula, so none was compared."], "structure": {"cell": {"a": 4.14}, "sites": [["Ir", "3c", 0, 0.5, 0.5], ["In", "1a", 0, 0, 0], ["B", "1b", 0.5, 0.5, 0.5]], "relaxed_in": "r²SCAN", "before_relaxation": {"source": "a calculated one from the Alexandria database", "space_group": "Pm-3m", "cell": {"a": 4.179}, "sites": [["Ir", "3c", 0, 0.5, 0.5], ["In", "1a", 0, 0, 0], ["B", "1b", 0.5, 0.5, 0.5]]}}, "values": {"formation_energy_eV_per_atom": -0.129, "energy_above_hull_meV_per_atom": 106, "cohesive_energy_eV_per_atom": 6.12, "band_gap_eV": 0.0, "states_at_fermi_level_per_eV_per_atom": 0.44, "unenhanced_sommerfeld_coefficient_mJ_per_K2_per_mol_of_atoms": 1.03, "density_g_per_cm3": 16.44, "volume_Å3_per_atom": 14.19, "magnetic_order": "none", "formation_energy_with_spin_orbit_eV_per_atom": -0.089, "band_gap_with_spin_orbit_eV": 0.0, "states_at_fermi_level_with_spin_orbit_per_eV_per_atom": 0.52, "dimensions_of_bonding": 3, "is_polar": false, "nearest_neighbours_Å": {"Ir–B": 2.07, "Ir–In": 2.93}, "neighbours": {"Ir": "2 B at 2.07 Å (180° apart), 8 Ir at 2.93 Å and 4 In at 2.93 Å", "In": "12 Ir at 2.93 Å [cuboctahedron]", "B": "6 Ir at 2.07 Å [BIr₆ octahedron]"}, "lowest_mixture_of_other_formulas": [{"formula": "Ir9In5B4", "space_group": "P-62m", "share_of_atoms": 0.72, "formation_energy_eV_per_atom": -0.293, "structure_is_from": "the Materials Project"}, {"formula": "Ir", "share_of_atoms": 0.16}, {"formula": "Ir2B", "space_group": "P2_1/m", "share_of_atoms": 0.12, "formation_energy_eV_per_atom": -0.202, "structure_is_from": "our own calculations"}], "energy_above_that_mixture_meV_per_atom": 106}, "notes_on_the_results": {"notes": ["The formation energy is relative to fcc Ir, tetragonal In and α-rhombohedral B.", "No lower state came from starting with parallel spins."]}, "run_times": {"relaxation_and_ground_state": ["The learned potential PET-MAD, first guess at the structure, which DFT may not use (5 atoms): 9 s on 4 vCPUs (AMD EPYC).", "Our DFT code, r²SCAN single point, 5 runs (5 atoms): from 6 s (500 k-points, light settings) to 9 s (500 k-points, spin-polarised, light settings) on 4 vCPUs (Intel Xeon), summing to 42 s.", "Our DFT code, r²SCAN relaxation (5 atoms, 9×9×9 k-mesh, 4 steps): 10 s on 4 vCPUs (Intel Xeon).", "Our DFT code, r²SCAN single point with band energies (5 atoms, 686 k-points, bands at 118 k-points): 13 s on 4 vCPUs (Intel Xeon).", "Our DFT code, r²SCAN single point with density of states (5 atoms, 256 k-points, 2,048-point k-mesh for the density of states): 14 s on 4 vCPUs (Intel Xeon).", "Our DFT code, r²SCAN+SOC single point with density of states (5 atoms, 256 k-points, 2,048-point k-mesh for the density of states): 20 s on 4 vCPUs (Intel Xeon).", "Together these used 7.2 vCPU-minutes."]}}